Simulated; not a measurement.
{"title": "On fluorinated monoclinic ZrO₂(-111), with 18.0 F per nm², one Zr atom takes 2 NMe₂ in exchange for the surface's halide", "sort": "ligand exchange", "process": "A model of a step in thermal atomic layer etching. Materials and reagents are varied systematically, so this pair needn't be a known or workable etch.", "surface": "fluorinated monoclinic ZrO₂(-111), with 18.0 F per nm². The reacting atom is one of the top Zr atoms, chosen for its bonds to F. As prepared it has 5 F and 3 O as neighbours, of which 1 F is terminal. But the starting surface here is a rebuilt form that a search found, 0.85 eV below the prepared one in r²SCAN+rVV10, in which the Zr atom has already come out onto the surface, 6.4 Å from its site, and has 6 F as neighbours. An O and an F have also traded sites 8 Å from that atom, which gives 0.2 eV of that gain.", "notation": "Each energy is that of its equation's right side less the left, so it's negative where energy is released. What isn't in square brackets is a gas. NMe₂ is dimethylamide.", "series": [{"series": "On fluorides and fluorinated surfaces, a metal atom takes 2 NMe₂ in exchange for the surface's halide", "what_changes": "the surface", "here": "fluorinated monoclinic ZrO₂(-111), with 18.0 F per nm²"}, {"series": "On fluorinated monoclinic ZrO₂(-111), with 18.0 F per nm², one Zr atom takes 2 of an anionic ligand in exchange for the surface's halide", "what_changes": "the ligand", "here": "NMe₂"}, {"series": "On fluorinated monoclinic ZrO₂(-111), with 18.0 F per nm², one Zr atom takes one NMe₂ after another", "what_changes": "their number", "here": 2}], "method": {"slab": "The slab was cut from the bulk crystal, with 3 trilayers, of which the lowest is held. Some of the top layer's O were each exchanged for two F, at places that were sought with the learned potential PET-MAD and ranked in r²SCAN+rVV10. That layer is an oxyfluoride, with about a quarter of the F below the surface. Its back has the same ending, which is held too. For this record DFT relaxed all but the 48 held atoms of the slab's 132 (Zr₃₆O₄₈F₄₈), in a periodic cell of 11.97 by 12.18 Å at 114° (1.33 nm²) that is 30 Å high.", "dft": "Plane-wave PAW DFT in our DFT code, with a cutoff of 570 eV (around which the plane waves fade out), the Γ point alone, Gaussian smearing of 0.02 eV and a dipole correction. Each gas is one molecule in a box, at the same cutoff. Structures were converged on r²SCAN+rVV10's own forces, to 0.03 eV/Å unless a doubt says otherwise, by our optimiser, in which a learned potential only chooses the next point. Each energy is then a single point with a search for lower electronic states, magnetic ones included. The values in HSE06-D3(BJ), rev-vdW-DF2, RPBE and ωB97M-V are such single points on r²SCAN+rVV10's structures, and not those methods' own minima or saddles. RPBE has no dispersion term, so can put a state that dispersion binds, as it does a large adsorbed molecule, far too high.", "search": "Each changed surface was searched with the potential PET-MAD-S 1.6, learned from r²SCAN without spin, with D3(BJ) added, in 480 to 768 relaxations from random starts, short hot dynamics, ligands placed anew and hops of anions. Only forms in which every ligand is whole and bonded to the reacting atom, and no other metal atom has moved by over 1.6 Å, were counted. Those counts include a deeper search, from new starts and with more moves of anions, for the starting surface, the surface with 1 NMe₂ on its Zr atom and 1 F fewer, the surface with 2 NMe₂ on its Zr atom and 2 F fewer and the surface without its Zr atom and 4 F. The prepared surface stays the start unless DFT puts another form over 0.1 eV lower. A further search began from a form of the state before that DFT had relaxed. The vacancy was also searched without the limit on moves, which found nothing over 0.1 eV below the given form. More starts were then made from these states' forms and their relatives' (with other ligands, or more or fewer, on this slab or a like one), and most were first relaxed and ranked with a second learned potential. Such a start led DFT to the given form of [the starting surface], [the surface with 1 NMe₂ on its Zr atom and 1 F fewer], [the surface with 2 NMe₂ on its Zr atom and 2 F fewer] and [the surface without its Zr atom and 4 F]. This record's counts and times leave out that ranking, and the starts that weren't kept. Molecules' shapes and spins were searched with the learned potential OrbMol-v2. DFT relaxed the lowest one or few of each, and its own lowest is given. A lower form may exist."}, "known_errors": ["This sort missed our check against the temperatures at which chlorosilanes and TiCl₄ begin to etch fluoride powders, which tests only an order. Over 17 cases, the energy of an atom's whole removal from one flat face in r²SCAN+rVV10 put 28 of 38 like pairs (74%) in the measured order, where the mark was 75% and chance gives 50%. Those cases rest on seven slabs, and no other ligand or sort of surface was tested.", "A search with twice the effort and another seed led DFT to a form of one of the changed surfaces over 0.1 eV lower in 11 of 46 repeated cases (by up to 1.33 eV). Those repeats were made without any deeper search. On halides, slabs with 1.5 to 2.1 times the atoms changed 12 cases' energies by 0.076 eV on average (2.1% of their mean size), and by at most 0.22. VASP, on the same structures and where it found the same total moments, changed 26 cases' energies by 0.035 eV on average (1.3% of their mean size), and by at most 0.18. A finer k-mesh changed 24 cases' energies by 0.007 eV on average (0.2% of their mean size), and by at most 0.08.", "With two or more ligands on the atom, one search alone can miss a far lower form. ", "Molecules and crystals passed our check of the changes between like cases, against measured or tabulated enthalpies, which include the vibrations that these energies lack. r²SCAN+rVV10's mean errors, with their shares of the enthalpies' mean size, were 0.17 eV (5%) for 19 sublimations of halides, 0.10 eV (9%) for 13 gaseous dimers and adducts, 0.31 eV (33%) for 9 gas reactions that each exchange two to four F for Cl (half of it from InF₃ alone) and 0.33 eV (35%) for 4 reactions that form gaseous acetylacetonates. In the first two groups its values mostly lie above the enthalpies. On r²SCAN+rVV10's structures the four shares were 4, 8, 50 and 52% in HSE06-D3(BJ); 11, 10, 39 and 46% in rev-vdW-DF2; 43, 42, 41 and 53% in RPBE; 4, 5, 35 and 24% in ωB97M-V.", "Energies are electronic ones, extrapolated to no smearing, with no zero-point, thermal or entropy terms and no spin–orbit coupling. They hold for this slab and coverage, and the slab's size wasn't varied for this case.", "These are differences between minima. No barrier was calculated, nor any decomposition of the ligands, and each gas is the one written molecule, though some would condense or form larger ones."], "doubts": ["Some of these results are doubtful; see the notes after them."], "values": [{"quantity": "energy to take up the last ligand from its acid", "definition": "[the surface with 1 NMe₂ on its Zr atom and 1 F fewer] + HNMe₂ → [the surface with 2 NMe₂ on its Zr atom and 2 F fewer] + HF", "eV": {"r²SCAN+rVV10": 0.89, "HSE06-D3(BJ)": 0.59, "rev-vdW-DF2": 0.8, "ωB97M-V": 0.92}}, {"quantity": "energy for the atom to leave with its ligands", "definition": "[the surface with 2 NMe₂ on its Zr atom and 2 F fewer] → [the surface without its Zr atom and 4 F] + ZrF₂(NMe₂)₂", "eV": {"r²SCAN+rVV10": 3.3, "HSE06-D3(BJ)": 3.28, "rev-vdW-DF2": 2.52, "ωB97M-V": 3.44}}, {"quantity": "energy for the atom to leave as its plain halide", "definition": "[the starting surface] → [the surface without its Zr atom and 4 F] + ZrF₄", "eV": {"r²SCAN+rVV10": 2.66, "HSE06-D3(BJ)": 2.46, "rev-vdW-DF2": 2.09, "RPBE": 0.89, "ωB97M-V": 2.71}, "agreement": "The 4 methods with dispersion agree on the sign, and span 0.62 eV, or 23% of r²SCAN+rVV10's value. RPBE, without dispersion, has the same sign as r²SCAN+rVV10."}, {"quantity": "energy of the whole removal from this site", "definition": "[the starting surface] + 2 HNMe₂ → [the surface without its Zr atom and 4 F] + ZrF₂(NMe₂)₂ + 2 HF", "eV": {"r²SCAN+rVV10": 4.97, "HSE06-D3(BJ)": 4.65, "rev-vdW-DF2": 4.32, "RPBE": 3.37, "ωB97M-V": 5.05}, "agreement": "The 4 methods with dispersion agree on the sign, and span 0.73 eV, or 15% of r²SCAN+rVV10's value. RPBE, without dispersion, has the same sign as r²SCAN+rVV10."}, {"quantity": "energy to take up the last ligand from another reagent", "definition": "[the surface with 1 NMe₂ on its Zr atom and 1 F fewer] + Ga(NMe₂)₃ → [the surface with 2 NMe₂ on its Zr atom and 2 F fewer] + GaF(NMe₂)₂", "eV": {"r²SCAN+rVV10": 0.16, "HSE06-D3(BJ)": -0.1, "rev-vdW-DF2": 0.1, "ωB97M-V": 0.22}}, {"quantity": "energy of the whole removal from this site by that reagent", "definition": "[the starting surface] + 2 Ga(NMe₂)₃ → [the surface without its Zr atom and 4 F] + ZrF₂(NMe₂)₂ + 2 GaF(NMe₂)₂", "eV": {"r²SCAN+rVV10": 3.5, "HSE06-D3(BJ)": 3.29, "rev-vdW-DF2": 2.93, "RPBE": 1.55, "ωB97M-V": 3.65}, "agreement": "The 4 methods with dispersion agree on the sign, and span 0.72 eV, or 21% of r²SCAN+rVV10's value. RPBE, without dispersion, has the same sign as r²SCAN+rVV10."}], "notes": ["With 1 NMe₂, 1 of the surface's own O has changed site. That state's energy includes this, on which the methods can differ much.", "With 1 NMe₂, the Zr atom has moved 6.5 Å from its place in the rebuilt surface.", "With 2 NMe₂, 1 of the surface's own O has changed site. That state's energy includes this, on which the methods can differ much.", "With 2 NMe₂, the Zr atom has sunk back towards the slab, which undoes part of the rebuilding."], "states": {"about": "All of these are r²SCAN+rVV10's, unless a key names another method. An atom's number is its place in the cell, and a bonded neighbour is any atom within about 1.3 times the sum of the covalent radii. A slab's gap and edges are those of the whole thin slab at its k-points, surface states and underside included, so they aren't the material's own. Where a molecule has no bound empty level, its LUMO is a state of its box. The dipole is the whole cell's, and is positive where its positive end is on top. Numbers differ from state to state. Positions are those of the reacting atom, its ligands and their bonded neighbours, or of the atoms around a vacancy, with the vacuum along +z.", "each": [{"state": "the starting surface", "formula": "Zr₃₆O₄₈F₄₈", "other_starts_relaxed_by_dft_lie_higher_by_eV": [0.19, 0.33, 0.33, 0.37, 0.37, 0.43, 0.43, 0.85], "bonded_neighbours_Å": {"Zr112": "F128 1.89, F131 1.89, F95 1.90, F124 2.22, F130 2.22, F127 2.24"}, "bonds_that_tie_it_to_the_surface_Å": {"Zr112": [2.22, 2.22, 2.24]}, "bader_charges_e": {"Zr112": 2.82}, "gap_eV": {"r²SCAN+rVV10": 4.6, "HSE06-D3(BJ)": 5.74}, "band_edges_from_the_vacuum_eV": {"r²SCAN+rVV10": {"highest_filled": -9.79, "lowest_empty": -5.18}, "HSE06-D3(BJ)": {"highest_filled": -10.65, "lowest_empty": -4.91}}, "dipole_e_Å": -0.2, "positions_Å": "F95 0.27 -3.77 18.82; Zr112 -0.48 -2.16 18.16; F124 -1.20 -0.70 16.65; F127 0.88 -2.41 16.40; F128 -1.99 -1.82 19.26; F130 -1.85 -3.40 16.92; F131 0.73 -0.84 18.77"}, {"state": "the surface with 1 NMe₂ on its Zr atom and 1 F fewer", "formula": "Zr₃₆C₂H₆NO₄₈F₄₇", "other_starts_relaxed_by_dft_lie_higher_by_eV": [0.13, 0.34, 0.38, 0.51, 0.59, 1.05, 1.05, 1.19, 1.2], "bonded_neighbours_Å": {"Zr111": "F131 1.89, F127 2.00, F124 2.05, F120 2.16, N132 2.15, O108 2.34, C133 2.79"}, "bonds_that_tie_it_to_the_surface_Å": {"Zr111": [2.0, 2.05, 2.16, 2.34]}, "ligands'_bonds_to_metal_atoms_Å": ["NMe₂: N132–Zr111 2.15, N132–Zr113 2.37"], "rise_from_its_starting_place_Å": -0.82, "bader_charges_e": {"Zr111": 2.73, "N132": -1.26, "sum over the ligands": -0.45}, "gap_eV": {"r²SCAN+rVV10": 3.67, "HSE06-D3(BJ)": 4.67}, "dipole_e_Å": 0.62}, {"state": "the surface with 2 NMe₂ on its Zr atom and 2 F fewer", "formula": "Zr₃₆C₄H₁₂N₂O₄₈F₄₆", "other_starts_relaxed_by_dft_lie_higher_by_eV": [0.18, 0.18, 0.65, 0.72, 0.99, 1.66, 1.73, 1.77, 2.07], "bonded_neighbours_Å": {"Zr111": "F129 1.91, F127 2.14, F117 2.20, F101 2.35, N131 1.99, N140 2.26"}, "bonds_that_tie_it_to_the_surface_Å": {"Zr111": [2.14, 2.2, 2.35]}, "ligands'_bonds_to_metal_atoms_Å": ["NMe₂: N131–Zr111 1.99", "NMe₂: N140–Zr104 2.32, N140–Zr111 2.26"], "rise_from_its_starting_place_Å": -1.22, "bader_charges_e": {"Zr111": 2.61, "N131": -1.23, "N140": -1.28, "sum over the ligands": -0.92}, "gap_eV": {"r²SCAN+rVV10": 2.6, "HSE06-D3(BJ)": 3.5}, "band_edges_from_the_vacuum_eV": {"r²SCAN+rVV10": {"highest_filled": -6.34, "lowest_empty": -3.73}, "HSE06-D3(BJ)": {"highest_filled": -6.97, "lowest_empty": -3.47}}, "dipole_e_Å": 0.88, "positions_Å": "F101 0.01 5.21 14.77; Zr104 -1.32 7.02 14.78; Zr111 -0.23 4.35 16.94; F117 0.64 2.61 15.92; F127 1.76 4.97 16.44; F129 -1.91 3.45 16.98; N131 0.38 4.14 18.83; C132 1.61 4.63 19.43; C133 -0.41 3.35 19.78; H134 2.18 5.23 18.73; H135 1.38 5.23 20.32; H136 2.24 3.79 19.75; H137 -1.31 2.96 19.32; H138 0.18 2.50 20.14; H139 -0.69 3.96 20.64; N140 -0.83 6.53 16.99; C141 0.14 7.46 17.61; C142 -2.04 6.58 17.87; H143 1.08 7.49 17.07; H144 -0.27 8.48 17.64; H145 0.36 7.16 18.64; H146 -2.78 5.84 17.58; H147 -1.74 6.39 18.90; H148 -2.51 7.56 17.82"}, {"state": "HNMe₂", "formula": "C₂H₇N", "bonded_neighbours_Å": {"H1": "N2 1.01"}, "bader_charges_e": {"H1": 0.34, "N2": -1.03}}, {"state": "HF", "formula": "HF", "bonded_neighbours_Å": {"H1": "F2 0.92"}, "bader_charges_e": {"H1": 0.72, "F2": -0.72}}, {"state": "the surface without its Zr atom and 4 F", "formula": "Zr₃₅O₄₈F₄₄", "other_starts_relaxed_by_dft_lie_higher_by_eV": [0.06, 0.09, 0.1, 0.12, 0.15, 1.17, 1.21, 1.3, 1.33, 1.37], "bonded_neighbours_Å": {"F123": "Zr105 1.89", "F126": "Zr111 1.89", "F121": "Zr102 1.89", "Zr105": "F123 1.89, F99 2.23, O92 2.12, O109 2.15, O89 2.19, O86 2.23, O79 2.25", "F124": "Zr106 1.90", "Zr112": "F127 1.88, F117 2.12, F100 2.24, F114 2.41, O85 2.06, O109 2.15, O89 2.16", "Zr106": "F124 1.90, F119 2.19, O88 2.11, O108 2.13, O85 2.16, O91 2.25, O80 2.30"}, "gap_eV": {"r²SCAN+rVV10": 4.55, "HSE06-D3(BJ)": 5.69}, "dipole_e_Å": 0.01, "positions_Å": "Zr105 8.45 9.46 14.56; Zr106 14.61 13.20 14.60; Zr112 11.37 10.92 15.24; F121 5.50 10.90 16.69; F123 8.24 9.57 16.44; F124 14.81 12.93 16.47; F126 4.81 7.33 17.01"}, {"state": "ZrF₂(NMe₂)₂", "formula": "ZrC₄H₁₂N₂F₂", "bonded_neighbours_Å": {"Zr1": "F3 1.93, F2 1.94, N4 2.02, N13 2.03"}, "bader_charges_e": {"Zr1": 2.52, "F2": -0.73, "F3": -0.73, "N4": -1.26, "N13": -1.26}, "homo_lumo_gap_eV": {"r²SCAN+rVV10": 4.43, "HSE06-D3(BJ)": 5.39}, "positions_Å": "Zr1 8.00 9.52 9.78; F2 7.43 11.21 9.02; F3 6.63 8.69 10.85; N4 9.73 9.74 10.80; C5 10.70 10.65 10.21; C6 10.18 9.15 12.04; H7 11.64 10.14 9.98; H8 10.93 11.49 10.89; H9 10.32 11.08 9.28; H10 11.10 8.57 11.90; H11 9.42 8.47 12.44; H12 10.38 9.91 12.80; N13 8.43 8.30 8.22; C14 9.63 7.66 7.73; C15 7.27 8.03 7.40; H16 10.47 7.88 8.38; H17 9.88 7.99 6.72; H18 9.51 6.56 7.70; H19 6.38 8.54 7.80; H20 7.03 6.96 7.35; H21 7.40 8.40 6.37"}, {"state": "ZrF₄", "formula": "ZrF₄", "bonded_neighbours_Å": {"Zr1": "F5 1.90, F3 1.90, F2 1.90, F4 1.90"}, "bader_charges_e": {"Zr1": 2.75, "F5": -0.69}}, {"state": "Ga(NMe₂)₃", "formula": "GaC₆H₁₈N₃", "bonded_neighbours_Å": {"Ga1": "N11 1.81, N20 1.81, N2 1.81"}, "bader_charges_e": {"Ga1": 1.65, "N20": -1.27}}, {"state": "GaF(NMe₂)₂", "formula": "GaC₄H₁₂N₂F", "bonded_neighbours_Å": {"Ga1": "F2 1.76, N3 1.79, N12 1.79"}, "bader_charges_e": {"Ga1": 1.75, "F2": -0.75, "N12": -1.28}}]}, "notes_on_the_results": {"doubts": ["In the surface with 1 NMe₂ on its Zr atom and 1 F fewer, 3 atoms that lay over 6 Å from the site have moved by over 0.9 Å, so its energy includes a wider rearrangement, and may depend on the cell.", "In the surface with 2 NMe₂ on its Zr atom and 2 F fewer, 4 atoms that lay over 6 Å from the site have moved by over 0.9 Å, so its energy includes a wider rearrangement, and may depend on the cell."]}, "run_times": ["r²SCAN+rVV10 relaxation in our DFT code, with the learned potential PET-MAD choosing the steps, 50 runs (127 to 148 atoms): 41 to 355 s each on 16 vCPUs (AMD EPYC, AMD EPYC 9755, Intel Xeon, Intel Xeon 6975P-C).", "r²SCAN+rVV10 single point in our DFT code, with a search for lower electronic states, 50 runs (127 to 148 atoms): 79 to 754 s each on 16 vCPUs (AMD EPYC, AMD EPYC 9755, Intel Xeon).", "search for low forms with the learned potential PET-MAD and D3(BJ), 12 runs (127 to 148 atoms): 1,252 to 5,855 s each on 16 vCPUs (AMD EPYC, Intel Xeon).", "search for low forms with the learned potential PET-MAD and D3(BJ), 2 runs (132 atoms): 2,909 to 4,368 s each on 32 vCPUs (AMD EPYC, Intel Xeon).", "rev-vdW-DF2 single point in our DFT code, with a search for lower electronic states, 5 runs (127 to 148 atoms): 92 to 159 s each on 16 vCPUs (AMD EPYC 9755).", "RPBE single point in our DFT code, with a search for lower electronic states, 5 runs (127 to 148 atoms): 79 to 106 s each on 16 vCPUs (AMD EPYC 9755).", "HSE06-D3(BJ) single point in our DFT code, with a search for lower electronic states, 5 runs (127 to 148 atoms): 18 to 24 s each on one H100.", "ωB97M-V single point in our DFT code, with a search for lower electronic states, 5 runs (127 to 148 atoms): 46 to 73 s each on one H100.", "search for a molecule's low forms with the learned potential OrbMol-v2, 6 runs (2 to 28 atoms): 13 to 105 s each on 8 vCPUs (AMD EPYC, Intel Xeon).", "r²SCAN+rVV10 relaxation of a molecule in our DFT code, with the learned potential OrbMol-v2 choosing the steps, 6 runs (2 to 28 atoms): 12 to 55 s each on 16 vCPUs (AMD EPYC).", "r²SCAN+rVV10 single point of a molecule in our DFT code, with a search for lower electronic states, 3 runs (2 to 10 atoms): 32 to 44 s each on 8 vCPUs (AMD EPYC).", "rev-vdW-DF2 single point of a molecule in our DFT code, with a search for lower electronic states, 3 runs (2 to 10 atoms): 18 to 26 s each on 8 vCPUs (AMD EPYC).", "RPBE single point of a molecule in our DFT code, with a search for lower electronic states, 3 runs (2 to 10 atoms): 9 to 13 s each on 8 vCPUs (AMD EPYC).", "HSE06-D3(BJ) single point of a molecule in our DFT code, with a search for lower electronic states, 2 runs (2 to 10 atoms): 19 to 29 s each on 8 vCPUs (AMD EPYC).", "ωB97M-V single point of a molecule in our DFT code, with a search for lower electronic states, 2 runs (2 to 10 atoms): 66 to 83 s each on 8 vCPUs (AMD EPYC).", "r²SCAN+rVV10 single point of a molecule in our DFT code, with a search for lower electronic states, 3 runs (20 to 28 atoms): 36 to 76 s each on 16 vCPUs (AMD EPYC).", "rev-vdW-DF2 single point of a molecule in our DFT code, with a search for lower electronic states, 3 runs (20 to 28 atoms): 24 to 47 s each on 16 vCPUs (AMD EPYC, Intel Xeon).", "RPBE single point of a molecule in our DFT code, with a search for lower electronic states, 3 runs (20 to 28 atoms): 15 to 26 s each on 16 vCPUs (AMD EPYC).", "HSE06-D3(BJ) single point of a molecule in our DFT code, with a search for lower electronic states (21 atoms): 93 s on 16 vCPUs (Intel Xeon).", "ωB97M-V single point of a molecule in our DFT code, with a search for lower electronic states (21 atoms): 150 s on 16 vCPUs (AMD EPYC).", "HSE06-D3(BJ) single point of a molecule in our DFT code, with a search for lower electronic states, 3 runs (5 to 28 atoms): 12 to 15 s each on one H200.", "ωB97M-V single point of a molecule in our DFT code, with a search for lower electronic states, 3 runs (5 to 28 atoms): 14 to 29 s each on one H200."]}